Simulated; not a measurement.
{"formula": "Bi2O3", "space_group": "P-42_1c", "property": "point defect", "of": {"defect": "interstitial O"}, "method": {"name": "r²SCAN supercell at one k-point, searched from several starting structures in PBEsol, corrected for its size, and set against HSE06's band edges", "program": "VASP 6.6.1, with our DFT code for the band edges and the permittivity, and pydefect 0.10.1 for the correction", "known_error": "This sort of defect wasn't checked systematically, but donors' levels deeper than 0.1 eV were 0.4 eV from measured ones on average, and anion vacancies' 0.6 eV; formation energies were 0.5 eV off for Schottky and Frenkel pairs, nearly all in halides, and a like calculation of neutral oxygen vacancies was 0.8 eV off."}, "notes": ["Charges from +2 to −2 were calculated, in a supercell of 60 atoms whose images lie 9.7 Å apart. There, at one mean-value k-point, away from Γ, VASP relaxed 21 defect structures with PBEsol, and then, with r²SCAN, the best at each charge that the defect held. A relaxation stops, often at its first step in the second functional, once it is predicted to gain under 4 meV more in the first or 8 meV in the second, and that gain is counted. One that runs out of steps may have up to 50 meV left. The size correction (after Kumagai and Oba) uses a static permittivity of 19 to 42 by axis.", "Each charge's spin was chosen at a k-point that splits degenerate levels, and in PBEsol unless another came close there, so a higher one may be the true one. Only its likeliest places were calculated, so a lower one may have been missed. Only the nearest neighbours are listed, so longer bonds may be left out. In such a compound of Bi, HSE06's gap may be too wide as well as too narrow, and the levels' depths err with it. The edges' error also passes into the formation energies of charged states, and of those with a shallow or localised carrier.", "The remaining notes are on the crystal's structure and ground state.", "A real form can lie above another if it is made at high pressure or temperature. DFT can also misrank two forms, as r²SCAN puts rutile above anatase, and hcp Co above bcc.", "With spin–orbit coupling a gap in r²SCAN is usually too narrow, so it needn't be nearer the real one than the gap without."], "caution": "Some of these results are doubtful; see the notes after them.", "structure": {"cell": {"a": 7.851, "c": 5.637}, "sites": [["Bi", "8e", 0.0271, 0.2586, 0.243], ["O", "4d", 0, 0.5, 0.4018], ["O", "8e", 0.1794, 0.2111, 0.5467]], "relaxed_in": "r²SCAN", "starting_structure": "a measured one from the Crystallography Open Database"}, "values": {"host_band_gap_eV": 2.68, "stable_charges": [0, -2], "further_charges_may_be_stable": true, "transition_levels": [{"charges": "0/-2", "above_valence_band_eV": 1.46, "below_conduction_band_eV": 1.22}], "formation_energy_with_fermi_level_at_valence_band_top_eV": {"0": 1.4, "-2": 4.32}, "formation_energy_with_fermi_level_in_mid_gap_eV": 1.4, "growth_for_these_energies": {"favours_the_defect": "most", "chemical_potentials_from_elements_at_0_K_eV": {"O": -1.1}, "in_equilibrium_with": ["O₂ gas at 1000 K and 1 bar"]}, "opposite_growth": {"chemical_potentials_from_elements_at_0_K_eV": {"O": -2.12}, "in_equilibrium_with": ["elemental Bi"], "adds_to_formation_energy_eV": 1.02}}, "ground_state": {"method": "r²SCAN", "program": "our DFT code", "energy_above_hull_meV_per_atom": 8, "magnetic_order": "none"}, "notes_on_the_results": {"notes": ["Aligned by the mean electrostatic potential, HSE06's valence-band top lies 0.48 eV below r²SCAN's, and its conduction-band bottom 0.14 eV above r²SCAN's, whose gap is 2.05 eV with the supercell's settings. These values leave out spin–orbit coupling, which narrows the ground state's gap by 0.17 eV. Unless it is said below, a deep level stays put while those edges move, so its depth changes by that edge's shift.", "The level (0/−2) is where those two charges cross, but the charge −1 may be stable between them, since the search for a trapped hole found only one that has at most a quarter of its orbital on any one atom, and whose depth this method can't give. Such a carrier can still be a small polaron that one atom shares with its neighbours. By r²SCAN or r²SCAN+rVV10, with the self-interaction taken out, most that we examined had over two thirds of their orbital on seven atoms. The charge of 0 may not be stable at all, since the state at a charge of −1 may lie lower.", "At a charge of −2, it has 4 Bi at 2.38 to 2.43 Å. At a charge of 0, it has 2 Bi at 2.06 to 2.47 Å. At a charge of +2, it has 2 Bi at 2.18 to 2.23 Å, and one O atom has moved 0.7 Å towards it.", "From its element at 0 K, whatever else that would form, it costs 1.10 eV less.", "The following capture's numbers are only for information, and aren't settled, since the energy of one of its two charges isn't. At a charge of +2 the defect can capture an electron from the conduction-band bottom, which frees 1.59 eV. The atoms then move, by 3.8 amu^½ Å in mass-weighted distance, and give 0.63 eV to phonons, so the emission peaks at 0.96 eV. Of that relaxation, 0.23 eV is the correction for the cell's size, mostly for the ions' polarisation beyond it. The motion and its forces are only those within the cell. By the forces that set off that motion, the phonons' mean energy is 49 meV, and so the Huang–Rhys factor is 13. That makes the band 0.41 eV wide at half its height in the cold, and 0.48 eV at 300 K. The two states' parabolas cross 0.37 eV up, which is the classical barrier to capture without light. Any error in HSE06's gap passes into these energies. This capture is at the level (+2/+1), 1.08 eV above the valence-band top and 1.59 eV below the conduction-band bottom. That isn't among the levels above, since the state at a charge of +1 misses being stable by 0.15 eV where it comes nearest. In that state, with one unpaired electron and 81% of the atoms' spin on five O and one Bi, it has 2 Bi at 2.15 to 2.38 Å.", "At a charge of +2 at least one starting structure didn't settle, or rearranged the whole cell, and is left out.", "These further numbers aren't settled. A state at a charge of −1 isn't counted, since a carrier might trap itself more deeply. If it is counted, then by r²SCAN's own states, at +2, +1, 0, −1 and −2, the metastable (−1/−2) lies 1.22 eV below the conduction-band bottom. At a charge of −1 the search for a trapped hole found one that is bound by 1.38 eV, but only 23% of it lies on its leading atom. The distortion that traps the hole costs 0.67 eV, so that its light would peak at 0.62 eV.", "At a charge of +2, but for the move of the valence-band top to HSE06's, holes are bound hardly more deeply than in the perfect crystal, if at all, and may lie on the host. So that charge isn't counted. Whether a charge more positive than 0 is stable isn't known, since that turns on an energy that this method can't give.", "These numbers aren't settled, and are only for information. With the Fermi level at the valence-band top, the formation energy came out at −0.47 eV at a charge of +2 and 0.61 eV at +1. Counted from the valence-band top, the runs put the level (+2/0) at 0.94 eV.", "O₂ is taken as no richer than at 1000 K and 1 bar, and all else is at 0 K. With the Fermi level less than 0.52 eV below the conduction-band bottom its energy is below zero, so it would form until it had pushed the Fermi level back.", "The remaining notes are on the crystal's structure and ground state.", "The crystal lies 8 meV per atom above another structure of this formula, a measured one (COD 1526458) in space group P2_1/c.", "Without spin–orbit coupling, a wide gap in r²SCAN of an oxide of Bi is typically within about 10% of the measured edge of absorption."]}, "run_times": {"this_property": ["Our DFT code, r²SCAN single point (20 atoms, 24 k-points): 14 s on 4 vCPUs (AMD EPYC).", "Our DFT code, HSE06 single point (20 atoms, 36 k-points): 66 s on 16 vCPUs (AMD EPYC).", "Our DFT code, r²SCAN single point with band energies (20 atoms, 54 k-points, bands at 4 k-points): 16 s on 4 vCPUs (AMD EPYC).", "Our DFT code, r²SCAN DFPT Γ-point phonons, permittivity and Born charges with their ground state (20 atoms, 48 k-points, further k-points of its own for the field's response): 80 s on 16 vCPUs (AMD EPYC).", "pydefect, finite-size charge corrections, 29 runs: 2 to 6 s each on 4 vCPUs, summing to 73 s.", "Its runs, timed or not, include those on the perfect crystal, and any on an element, but not those behind its hull of competing phases."]}}